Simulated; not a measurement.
{"formula": "ZrTiFe2", "space_group": "P4/mmm", "property": "Bader charges", "method": {"name": "r²SCAN, with Bader's analysis of the density", "program": "our DFT code", "known_error": "In our tests on over 100 crystals, our DFT code's and VASP's mean charges of an element differed by 0.01 e in the median, and by about 0.3 e at most, in perchlorates, where our DFT code's match a calculation with all the electrons."}, "notes": ["A Bader charge is not an oxidation state: in a salt it's usually smaller, and in an alloy it also counts how the atoms share the space.", "Our own script averages the atoms' charges, and gives any maximum of the density on a bond between two like atoms of a non-metal or metalloid to those atoms.", "Electrons between the atoms, as in an electride, count as an atom's unless the density has a maximum there.", "The remaining notes are on the crystal's structure and ground state.", "r²SCAN puts the magnetic metals Cr, Fe and Co too low in energy beside many of their compounds, so one that has been made can seem unstable, most of all where that element is among its competing phases.", "r²SCAN can give a metal moments that are too large, or that the real one lacks, and can choose the wrong order."], "structure": {"cell": {"a": 3.116, "c": 6.255}, "sites": [["Zr", "1a", 0, 0, 0], ["Ti", "1b", 0, 0, 0.5], ["Fe", "2h", 0.5, 0.5, 0.2686]], "relaxed_in": "r²SCAN", "starting_structure": "a calculated one from the Alexandria database"}, "values": {"mean_charges_e": {"Zr": 1.19, "Ti": 1.18, "Fe": -1.18}, "mean_basin_volumes_Å3": {"Zr": 14.5, "Ti": 10.7, "Fe": 17.8}}, "ground_state": {"method": "r²SCAN", "program": "our DFT code", "energy_above_hull_meV_per_atom": 106, "magnetic_order": "ferrimagnetic"}, "run_times": {"this_property": ["Our DFT code, r²SCAN single point with Bader charges (4 atoms, 3,388 k-points, spin-polarised): 67 s on 4 vCPUs (AMD EPYC)."]}}